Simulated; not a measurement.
{"formula": "Ba7PtAu4", "space_group": "Cm", "property": "plasma frequency and Fermi velocity", "method": {"name": "r²SCAN", "program": "The DFT code and BoltzTraP2 26.3.1", "known_error": "In our tests on 28 metals, its plasma frequencies missed the measured ones by 13% in the median and were mostly too high, most of all in the magnets Fe and FeSn, at 1.7 and 2.6 times the measured."}, "notes": ["BoltzTraP2 interpolated the bands from 2646 irreducible k-points. The sums over the Fermi surface are at 300 K, without spin–orbit coupling. The plasma frequency is Drude's, unscreened. All electrons are taken to have one mean free path λ, which isn't calculated. Correlations that make electrons heavier are left out."], "values": {"plasma_frequency_eV": 1.94, "rms_fermi_velocity_1e5_m_per_s": 3.01, "resistivity_times_mean_free_path_1e-16_ohm_m2": 42.5, "lowest_plasma_frequency_eV": 1.64, "highest_plasma_frequency_eV": 2.3, "resistivity_times_mean_free_path_along_best_axis_1e-16_ohm_m2": 31.5, "resistivity_times_mean_free_path_along_worst_axis_1e-16_ohm_m2": 54.9}, "structure": {"cell": {"a": 15.363, "b": 4.586, "c": 13.974, "beta": 105.17}, "sites": [["Ba", "2a", 0, 0, 0], ["Ba", "2a", 0.0735, 0, 0.5588], ["Ba", "2a", 0.2891, 0, 0.4122], ["Ba", "2a", 0.3815, 0, 0.7279], ["Ba", "2a", 0.5386, 0, 0.2708], ["Ba", "2a", 0.6914, 0, 0.8261], ["Ba", "2a", 0.7635, 0, 0.1359], ["Pt", "2a", 0.1489, 0, 0.203], ["Au", "2a", 0.0366, 0, 0.7784], ["Au", "2a", 0.3361, 0, 0.9652], ["Au", "2a", 0.7349, 0, 0.5884], ["Au", "2a", 0.9166, 0, 0.3493]], "relaxed_in": "r²SCAN", "starting_structure": "a calculated one from the Alexandria database"}, "ground_state": {"method": "r²SCAN", "program": "dft", "energy_above_hull_meV_per_atom": 21, "magnetic_order": "none"}, "notes_on_the_results": {"notes": ["The plasma frequency is 2.30 eV at 7° from the normal to the ab plane, 1.81 along b and 1.64 at 7° from a, with a root mean square of 1.94. On their own k-mesh, these sums have 0.63 states per eV and atom at the Fermi level.", "The resistivity times λ is 31.5 × 10⁻¹⁶ Ω m² at 7° from c, 48.3 along b and 54.9 at 7° from the normal to the bc plane, with a harmonic mean of 42.5."]}, "run_times": {"this_property": ["r²SCAN single point with band energies, 11 runs (12 atoms, 120 k-points): from 26 s (bands at 50 k-points) to 2.2 min (bands at 946 k-points) on 16 vCPUs (AMD EPYC), summing to 16 min.", "BoltzTraP2, band interpolation and Boltzmann transport, 5 runs (12 atoms, 7 bands): from 2 s (50 irreducible k-points) to 39 s (2,646 irreducible k-points) on 4 vCPUs (AMD EPYC), summing to 54 s.", "Together these used 4.3 vCPU-hours."]}}